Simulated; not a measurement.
{"formula": "Na2NiVF7", "space_group": "Imma", "property": "band gap", "method": {"name": "HSE06, without phonons or spin–orbit coupling", "program": "dft", "known_error": "In our tests on 44 magnetic insulators of 3d metals, HSE06 missed the measured gap, mostly an edge of absorption, by 0.7 eV on average, and was usually too wide."}, "notes": ["Excitations within a partly filled d shell can absorb light far below this gap.", "Coordinates of k are in the reciprocal axes of the conventional cell.", "The remaining notes are on the crystal's structure and ground state.", "r²SCAN+U can choose the wrong magnetic order, or give one to a crystal that really has none."], "structure": {"cell": {"a": 7.221, "b": 10.253, "c": 7.434}, "sites": [["Na", "4a", 0, 0, 0], ["Na", "4c", 0.25, 0.25, 0.25], ["Ni", "4d", 0.25, 0.25, 0.75], ["V", "4b", 0, 0, 0.5], ["F", "4e", 0, 0.25, 0.8518], ["F", "8h", 0, 0.0913, 0.2691], ["F", "16j", 0.2014, 0.1167, 0.5608]], "relaxed_in": "r²SCAN+U (U = 2.4 eV on Ni and 1 eV on V)", "starting_structure": "a calculated one from the Materials Project"}, "values": {"band_gap_eV": 3.64, "gap_type": "direct", "valence_top_at": "zone-boundary point k = (0, 1, 0)", "conduction_bottom_at": "zone-boundary point k = (0, 1, 0)", "least_direct_gap_eV": 3.64, "sizes_of_the_largest_moments_within_atomic_spheres_μB": {"Ni": 1.75, "V": 1.54}}, "ground_state": {"method": "r²SCAN+U", "program": "dft", "energy_above_hull_meV_per_atom": 7, "band_gap_eV": 1.8, "magnetic_order": "ferrimagnetic"}, "notes_on_the_results": {"notes": ["Both edges belong to the spin of the negative moments.", "The conduction bands are as low at Γ, to within 0.01 eV."]}, "run_times": {"this_property": ["HSE06 single point with band energies (22 atoms, 3×3×3 k-mesh, bands at 5 k-points, spin-polarised): 86 s on 16 vCPUs (AMD EPYC)."]}}